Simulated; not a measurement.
{"formula": "CeVO4", "space_group": "I4_1/amd", "property": "a calculation that gave no result", "of": "the thermal expansion, the Grüneisen parameter, and the volume and bulk modulus when warm", "method": {"name": "quasi-harmonic phonons, starting from the crystal as relaxed in r²SCAN+U (U = 1 eV on Ce and 1 eV on V)", "program": "the learned potential PET-OMat; the DFT code", "settings": {"functional": "r2SCAN+U", "axes": false}, "in_general": "Phonons at a few wavevectors are calculated with the crystal pulled and pushed, after relaxing it in the chosen functional. Grüneisen's relation gives the expansion, at the volume of 0 K. Further anharmonicity and magnetic disorder are left out. For 50 simple crystals at 300 K, PBEsol and r²SCAN were typically 5–10% off measurement, and one time in ten a quarter off (Adachi, 2009; Corruccini and Gniewek, 1961; others). The DFT code gives the forces and stresses. Our own scripts take the compliance and the phonons by finite differences, and sum over the modes. Learned potentials, on structures that they relaxed, usually guide the choice of wavevectors and swelling."}, "notes": ["Its times may leave out other runs that it had begun."], "structure": {"origin_choice": 2, "cell": {"a": 7.409, "c": 6.483}, "sites": [["Ce", "4a", 0, 0.75, 0.125], ["V", "4b", 0, 0.25, 0.375], ["O", "16h", 0, 0.0718, 0.2065]], "relaxed_in": "r²SCAN+U (U = 1 eV on Ce and 1 eV on V)", "starting_structure": "a measured one from the Crystallography Open Database"}, "notes_on_the_results": {"notes": ["It was stopped before it finished."]}, "run_times": {"this_calculation": ["The learned potential PET-OMat, relaxation, and quasi-harmonic phonons in supercells (12-atom unit cell): 89 s on 4 vCPUs (AMD EPYC).", "r²SCAN+U single point, 12 runs (12 atoms, 7×7×7 k-mesh, spin-polarised): 63 to 85 s each on 4 vCPUs (AMD EPYC), summing to 14 min.", "r²SCAN+U single point, 25 runs (spin-polarised): from 15 min (24 atoms, 168 k-points) to 89 min (48 atoms, 72 k-points) on 32 vCPUs, summing to 12 h.", "r²SCAN+U single point, with its SCF unconverged, 69 runs (spin-polarised): from 12 min (24 atoms, 168 k-points) to 2.2 h (48 atoms, 96 k-points) on 16 vCPUs, summing to 52 h.", "Together these used 1210 vCPU-hours."]}}